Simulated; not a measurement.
{"formula": "Mg8PtZn2", "space_group": "C2/m", "property": "relaxed structure and formation energy", "method": {"name": "r²SCAN", "program": "dft", "known_error": "On alloys and other crystals with few anions or none in our tests, it missed measured formation enthalpies by 0.05 eV per atom and volumes by 1.5% on average. Its competing phases and elements may have used any of our builds. Put on one zero, their energies agreed within 0.13 meV per atom in nine of ten, but about one magnetic run in fifty ended in another state."}, "notes": ["A learned potential took the relaxation's first steps, and DFT finished it. No distortion of lower symmetry was looked for, except any that an order of spins or orbitals brings, so the crystal may be unstable against one.", "The values with spin–orbit coupling rest on a further run, with no atom moved. All the others leave it out.", "The hull is built from a list of measured and predicted phases of these elements, in the same method. Most of those were relaxed by a learned potential and then loosely by DFT, which in a few left the potential's cell as it was.", "In our tests the cohesive energies of 22 transition metals missed by 0.4 eV per atom on average, and a compound carries its elements' errors in proportion.", "The states at the Fermi level are averaged over about 0.1 eV.", "A label such as Mg1 counts that element's sites, in the structure's order.", "The formation energy is relative to hcp Mg, fcc Pt and hcp Zn.", "Our list of phases has no other structure of this formula, so none was compared."], "values": {"formation_energy_eV_per_atom": -0.237, "energy_above_hull_meV_per_atom": 33, "cohesive_energy_eV_per_atom": 2.27, "band_gap_eV": 0.0, "states_at_fermi_level_per_eV_per_atom": 0.29, "unenhanced_sommerfeld_coefficient_mJ_per_K2_per_mol_of_atoms": 0.67, "density_g_per_cm3": 4.07, "volume_Å3_per_atom": 19.28, "magnetic_order": "none", "formation_energy_with_spin_orbit_eV_per_atom": -0.23, "band_gap_with_spin_orbit_eV": 0.0, "states_at_fermi_level_with_spin_orbit_per_eV_per_atom": 0.29, "dimensions_of_bonding": 3, "is_polar": false, "nearest_neighbours_Å": {"Mg–Pt": 2.67, "Mg–Zn": 2.76}, "neighbours": {"Mg1": "1 Pt at 2.67 Å, 2 Zn at 2.77 Å and 6 Mg (2 at 2.96, 2 at 3.04 and 2 at 3.05 Å)", "Mg2": "1 Pt at 2.70 Å, 3 Zn (1 at 2.76 and 2 at 2.93 Å) and 8 Mg at 3.02 to 3.36 Å", "Mg3": "3 Zn (1 at 2.81 and 2 at 2.98 Å) and 8 Mg at 3.02 to 3.13 Å", "Mg4": "2 Pt at 2.79 Å, 2 Zn at 2.82 and 3.34 Å and 8 Mg at 2.96 to 3.55 Å", "Pt": "8 Mg (2 at 2.67, 2 at 2.70 and 4 at 2.79 Å) [distorted cube]", "Zn": "10 Mg (9 at 2.76 to 2.98 and 1 at 3.34 Å)"}, "lowest_mixture_of_other_formulas": [{"formula": "Mg3Pt", "space_group": "P6_3cm", "share_of_atoms": 0.364, "formation_energy_eV_per_atom": -0.62, "structure_is_from": "the Materials Project"}, {"formula": "Mg", "share_of_atoms": 0.364}, {"formula": "MgZn2", "space_group": "P6_3/mmc", "share_of_atoms": 0.273, "formation_energy_eV_per_atom": -0.165, "structure_is_from": "the Materials Project"}], "energy_above_that_mixture_meV_per_atom": 33}, "structure": {"cell": {"a": 15.229, "b": 4.578, "c": 6.632, "beta": 113.44}, "sites": [["Mg", "4i", 0.1049, 0, 0.432], ["Mg", "4i", 0.1623, 0, 0.9282], ["Mg", "4i", 0.3155, 0, 0.7465], ["Mg", "4i", 0.4798, 0, 0.2173], ["Pt", "2a", 0, 0, 0], ["Zn", "4i", 0.3186, 0, 0.3265]], "relaxed_in": "r²SCAN", "before_relaxation": {"source": "a calculated one from the Alexandria database", "space_group": "C2/m", "cell": {"a": 15.549, "b": 4.611, "c": 6.593, "beta": 112.74}, "sites": [["Mg", "4i", 0.1019, 0, 0.434], ["Mg", "4i", 0.1607, 0, 0.9318], ["Mg", "4i", 0.312, 0, 0.7393], ["Mg", "4i", 0.4802, 0, 0.2164], ["Pt", "2a", 0, 0, 0], ["Zn", "4i", 0.3201, 0, 0.321]]}}, "notes_on_the_results": {"notes": ["The relaxed crystal is itself among the listed phases, one from Alexandria.", "No moments survive from a start with parallel spins."]}, "run_times": {"relaxation_and_ground_state": ["The learned potential PET-MAD, first guess at the structure, which DFT may not use (11 atoms): 12 s on 4 vCPUs (AMD EPYC).", "r²SCAN single point, 2 runs (11 atoms): 10 s (160 k-points, light settings) and 15 s (48 k-points, spin-polarised) on 4 vCPUs (AMD EPYC).", "r²SCAN single point, 2 runs (11 atoms): 5 s (160 k-points, spin-polarised, light settings) and 6 s (432 k-points) on 16 vCPUs (AMD EPYC).", "r²SCAN relaxation, 2 runs (11 atoms, 5 steps): 13 s (200 k-points) and 15 s (432 k-points) on 16 vCPUs (AMD EPYC).", "r²SCAN single point with band energies (11 atoms, 243 k-points, bands at 282 k-points): 12 s on 16 vCPUs (AMD EPYC).", "r²SCAN single point with density of states (11 atoms, 135 k-points, 1,080-point k-mesh for the density of states): 10 s on 16 vCPUs (AMD EPYC).", "r²SCAN+SOC single point with density of states (11 atoms, 135 k-points, 1,080-point k-mesh for the density of states): 39 s on 16 vCPUs (AMD EPYC).", "Together these used 29 vCPU-minutes."]}}